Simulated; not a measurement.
{"step": "RhCl(PF3)2* → Rh(PF3)2* + Cl*", "covered_by": "CH3*, 10 in the cell, or 6.4 a nm²", "face": "Rh(111)", "about": "Part of a network of reactions for the thermal atomic layer deposition of Rh on itself. The slab was cut from the crystal at rev-vdW-DF2's lattice (a = 3.811 Å), and is 6.6 Å thick, with its lowest 50% of atoms held. In rev-vdW-DF2's tests of this slab with Cl, CO and an adatom, a finer k-mesh than the energies' moved an energy of adsorption by up to 0.01 eV (0.6%), a wider cell (where the site was the same) by 0.04 eV (2.1%), and more held layers by 0.06 eV (3.0%), where the percentages are of those energies' mean size. The clean slab has no moment in rev-vdW-DF2, but r²SCAN+rVV10 has a magnetic state that is 3 meV an atom lower, which isn't used.", "method": "Plane-wave PAW DFT in our DFT code. rev-vdW-DF2 made the structures and vibrations, from starts that learned potentials proposed, and r²SCAN+rVV10, optB88-vdW and RPBE are single points on those structures. optB88-vdW is close kin to rev-vdW-DF2, so their agreement shows little. RPBE has no dispersion, so it binds large fragments too weakly, to the slab and to each other. A star marks what is adsorbed. Energies are electronic, with no zero-point energy unless they say so. PET-MAD ran with D3 dispersion. The slab is Rh100, with its lowest 50 atoms held, in a cell of 1.57 nm² by 25 Å, with a dipole correction. Its k-mesh is 2×2 shifted for structures and 3×3 for energies, which are extrapolated from a Gaussian smearing of 0.2 eV. Each energy had a search for lower electronic states. rev-vdW-DF2's also tested for a magnet, and the other methods have spin only where it found one. In a bond or a structure the slab's atoms are marked (s) and the layer's (l), and z is from the slab's highest atom under the layer alone. Atoms count as bonded within 1.22 times the sum of their covalent radii plus 0.1 Å, and hollows of different stacking aren't told apart. Wavenumbers are with the slab held still, so by the reduced mass the stretch of a bond to one of its atoms is too low, by up to about half where that atom is much the lighter. The layer is held still too, so the stretch of a heavy atom's bond to one of its light atoms can be several times too low. The layer's copies are spectators, and whatever the equation names is added to them. Every structure has that same count, which stay whole on the slab but are arranged anew, and its energy is taken against the layer alone, as its own search arranged it, which needn't be the lowest way. What is added can squeeze the spectators into the rest of a small cell, which can cost more than on a wide face at this coverage. Only a metal atom that is added, bare or in a complex, may bond to spectators, and not if one of its ligands is their like. Any other bond to one counts as another species, and so as another step. Whether such a layer would form, or last at a process's temperature, isn't tested here. Each reactant and product is at its lowest found, in a cell of its own with the whole layer. But RhCl(PF3)2* was sought by landing the free molecule, so a lower form may lie behind a barrier. A path may pass through such a form, and the values still count from the given one.", "the_layer_alone_in_rev-vdW-DF2": {"copies_by_their_bonds": {"C to 1 Rh": 5, "C to 3 Rh": 5}}, "search": "The learned potential PET-MAD began 18 scans and 40 guesses with the bonds half made, tried tops in 96 further arrangements of the spectators, and refined the lowest. DFT tried 3 of its lowest paths, and a lower one may exist. Moves between sites, of the spectators too, are taken to be faster than the step.", "known_errors": ["Against 15 barriers of small molecules on Ru, Rh, Ir and NiAl, derived from measurements (three are those of functionals that match molecular beams, one of them RPBE), the mean absolute error was 0.41 eV (46% of the mean size) in rev-vdW-DF2, 0.50 (55%) in r²SCAN+rVV10, 0.35 (39%) in optB88-vdW and 0.16 (18%) in RPBE. On average rev-vdW-DF2 put the 7 from the gas 0.56 eV (77%) too low, the 5 splittings on the surface 0.29 eV (31%) too low and the 3 recombinations 0.28 eV (22%) too high. In rev-vdW-DF2, 29 differences between them of over 0.2 eV (0.87 on average) were 58% off, and 86% had the right sign. So rev-vdW-DF2 missed our pass mark (0.2 eV and 25%, with differences under 50% off and 85% right in sign). RPBE met it. Trends between faces are barely tested. No measured case had a halogen, a precursor or a large ligand, or was on Mo or a silicide.", "In all 26 whole reactions that were checked against tabulated enthalpies (of metal halides, carbonyls and RuO₄), all four methods put the way from the gaseous precursor to the film too far uphill, by a mean 1.6 to 1.9 eV a molecule (47% to 57% of the mean size). Their spread doesn't show this error, and how it's shared among the steps is unknown.", "That check is of clean faces. Among spectators only two values were checked, water's binding among O on Ru and CO's barrier to burning among O on Rh (with 0.44 of a layer, against the measured 0.5), and the mean absolute error was 0.18 eV (20% of the mean size) in rev-vdW-DF2, 0.33 (37%) in r²SCAN+rVV10, 0.18 (21%) in optB88-vdW and 0.27 (30%) in RPBE. These are too few for a pass.", "A lower arrangement may exist. A fragment that is no step's reactant has seldom had such a start.", "Of 161 random states and tops on covered faces, a search twice as long from another seed found one lower by over 0.1 eV for 29 (18%), by 1.12 eV at most, and only a higher one for 25. It found one for 1 of the 2 that had none.", "In 14 random cases with no spin in the narrower cells, VASP's r²SCAN+rVV10 gave the saddles' heights over their two ends within 0.008 eV of this program's on average (1.0% of their mean size), and 0.04 eV at worst."], "outcome": "The top is a saddle that was converged on DFT's forces, with a negative curvature along its mode. DFT relaxations from its two sides gave the structures before and after it. Those could stop at 0.05 eV/Å, so either may be a shelf and no true minimum.", "top_above_the_reactants_eV": {"covered": {"rev-vdW-DF2": 0.33, "r²SCAN+rVV10": 0.32, "optB88-vdW": 0.33, "RPBE": 0.24, "range": "0.09 eV, 30% of their mean size (0.01 eV without RPBE)"}, "clean": {"rev-vdW-DF2": 0.07, "r²SCAN+rVV10": 0.2, "optB88-vdW": 0.06, "RPBE": -0.13}}, "top_above_the_free_molecule_eV": {"covered": {"rev-vdW-DF2": -2.49, "r²SCAN+rVV10": -2.77, "optB88-vdW": -2.79, "RPBE": -0.26, "range": "2.53 eV, 122% of their mean size (0.30 eV without RPBE)", "signs": "agree"}, "clean": {"rev-vdW-DF2": -3.25, "r²SCAN+rVV10": -3.66, "optB88-vdW": -3.34, "RPBE": -1.61}}, "rise_of_the_top_from_the_clean_face_eV": {"rev-vdW-DF2": 0.76, "r²SCAN+rVV10": 0.89, "optB88-vdW": 0.55, "RPBE": 1.35, "range": "0.80 eV, 90% of their mean size (0.34 eV without RPBE)", "signs": "agree"}, "rates": {"about": "By transition-state theory, at kT/h over the highest in free energy of the top and the two sides, with no tunnelling, diffusion or count of equivalent paths. Where two fragments meet, a constant is per site, and is to be multiplied by both coverages. The adsorbate's atoms vibrate harmonically on a rigid slab, with imaginary modes and those under 50 cm⁻¹ raised to that, which understates the entropy of what is loosely bound. They leave out the layer's own vibrations and the entropy of its arrangements. The products apart have no energy here, so no rise to them is counted.", "°C": [200, 300, 400], "forward": {"rev-vdW-DF2_zero_point_change_to_the_top_eV": -0.01, "rev-vdW-DF2_prefactor_over_the_top_at_300_°C_per_s": "6.3e+12", "log10_rate_constant_per_s": {"rev-vdW-DF2": [9.4, 10.0, 10.5], "r²SCAN+rVV10": [9.6, 10.1, 10.6], "optB88-vdW": [9.4, 10.0, 10.4], "RPBE": [10.3, 10.8, 11.1], "range": [0.9, 0.8, 0.7], "range_without_RPBE": [0.2, 0.1, 0.2]}}, "from_the_gas": {"about": "Of an ideal gas that is trapped at every collision, and then either leaves or takes this step, on 15 sites a nm². It assumes a free way to where the path begins, which may be a ready hole in the layer, so the real chance may be orders of magnitude lower.", "collisions_per_site_and_s_at_10_Pa": [4600.0, 4100.0, 3800.0], "log10_chance_per_collision_if_the_way_in_is_free": {"rev-vdW-DF2": [0.0, 0.0, 0.0], "r²SCAN+rVV10": [0.0, 0.0, 0.0], "optB88-vdW": [0.0, 0.0, 0.0], "RPBE": [-3.5, -3.9, -4.1], "range": [3.5, 3.9, 4.1], "range_without_RPBE": [0.0, 0.0, 0.0]}}}, "in_rev-vdW-DF2": {"apart": {"RhCl(PF3)2*": "Rh to 3 Rh; Cl to 1 Rh"}, "along_the_path": {"before": {"eV_against_the_top_on_the_structures_mesh": -0.08, "parting_Rh1–Cl2_Å": 2.55, "bonded": "Rh to 3 Rh; Cl to 1 Rh"}, "top": {"eV_against_the_top_on_the_structures_mesh": 0.0, "parting_Rh1–Cl2_Å": 2.86, "bonded": "Rh to 3 Rh; Cl to 2 Rh"}, "after": {"eV_against_the_top_on_the_structures_mesh": -0.02, "parting_Rh1–Cl2_Å": 3.21, "bonded": "Rh to 3 Rh; Cl to 2 Rh"}}, "at_the_top": {"bonds_to_the_slab_Å": {"Rh1–Rh(s)": [2.61, 2.62, 2.8], "Cl2–Rh(s)": [2.39, 2.62]}, "own_bonds_Å": {"Rh1–P4": 2.16, "F3–P4": 1.59, "P4–F5": 1.59, "P4–F6": 1.6, "Rh1–P8": 2.18, "F7–P8": 1.59, "P8–F9": 1.59, "P8–F10": 1.59}, "bader_charge_e": -0.51, "bader_charges_e": {"Rh1": -0.06, "Cl2": -0.42, "F3": -0.79, "P4": 2.38, "F5": -0.79, "F6": -0.81, "F7": -0.79, "P8": 2.39, "F9": -0.81, "F10": -0.8}, "work_function_eV": {"the_layer_alone": 4.37, "with_it": 5.06}, "wavenumbers_cm-1": "40 49 53 59 61 68 70 76 84 108 120 177 180 198 209 218 260 287 340 346 356 365 481 495 755 775 791 794 805 826", "to_the_nearest_spectators_Å": ["F9–H(l) 2.30", "F6–H(l) 2.36", "F6–H(l) 2.74"], "structure_Å": "Rh1 0.00 0.00 2.05; Cl2 -1.77 2.24 2.00; F3 -1.63 -1.46 4.46; P4 -0.43 -1.60 3.43; F5 0.68 -1.97 4.50; F6 -0.75 -3.11 2.99; F7 0.33 1.19 5.01; P8 1.05 1.11 3.60; F9 1.35 2.66 3.47; F10 2.47 0.67 4.14; Rh(s) -1.12 -0.98 -0.11; Rh(s) 1.55 -0.95 -0.08; Rh(s) 0.27 1.37 -0.15; Rh(s) -2.46 1.35 -0.10; Rh(s) -1.09 3.66 -0.09; H(l) 3.28 3.34 2.43; H(l) -2.78 -3.69 1.95; H(l) -0.65 -5.66 2.00"}}, "notes": ["Where a top lies below the reactants or the products, the barrier is only the rise to the higher of those."], "doubts": ["The barrier to getting through the layer from the gas has no estimate here, and may be what limits this step.", "Some of these results are doubtful; see the notes after them."], "notes_on_the_results": {"doubts": ["On PET-MAD 12 of 64 starts of RhCl(PF3)2* on the clean face broke up, so it may split as it lands. Its state is only the lowest that stayed whole.", "On a rigid slab the saddle has no imaginary mode, so its lowest one is left out of the rates."]}, "run_times": ["a search for a fragment's layers with the learned potential PET-MAD (200 atoms): 8,396 s on 16 vCPUs (Intel Xeon).", "anneals by molecular dynamics, and relaxations with a learned potential, and not DFT (140 atoms): 121 s on one shared H100.", "relaxations with a learned potential, and not DFT (140 atoms): 2 s on one shared H100.", "rev-vdW-DF2 relaxation of a slab in our DFT code, 4 runs (140 atoms): 254 to 382 s each on 16 vCPUs (Intel Xeon).", "rev-vdW-DF2 single point on a slab in our DFT code, with a search for lower electronic states, 4 runs (140 to 150 atoms): 83 to 1,740 s each on 16 vCPUs (AMD EPYC, Intel Xeon).", "a search for a fragment's poses with the learned potential PET-MAD (110 atoms): 782 s on 16 vCPUs (AMD EPYC).", "a search for a step's saddles with the learned potential PET-MAD, 2 runs (110 to 150 atoms): 1,114 to 3,698 s each on 16 vCPUs (AMD EPYC).", "a search for a fragment's poses among spectators with the learned potential PET-MAD (150 atoms): 1,968 s on 16 vCPUs (Intel Xeon).", "rev-vdW-DF2 search for a saddle and its ends in our DFT code, with the learned potential PET-MAD choosing the steps (150 atoms): 10,675 s on 16 vCPUs (Intel Xeon).", "r²SCAN+rVV10 single point on a slab in our DFT code, with a search for lower electronic states, 2 runs (140 to 150 atoms): 480 to 771 s each on 16 vCPUs (Intel Xeon).", "optB88-vdW single point on a slab in our DFT code, with a search for lower electronic states, 2 runs (140 to 150 atoms): 125 to 233 s each on 16 vCPUs (AMD EPYC).", "RPBE single point on a slab in our DFT code, with a search for lower electronic states, 2 runs (140 to 150 atoms): 125 to 363 s each on 16 vCPUs (AMD EPYC, Intel Xeon).", "rev-vdW-DF2 force constants of an adsorbate by finite differences in our DFT code, 2 runs (150 atoms): 907 to 1,235 s each on 16 vCPUs (AMD EPYC, Intel Xeon)."]}